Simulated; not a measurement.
{"formula": "LaInGeS4", "space_group": "P2_1", "property": "Pockels effect", "method": {"name": "r²SCAN perturbation theory for χ⁽²⁾, the Raman tensors and the Born charges, and r²SCAN+rVV10 finite displacements for the vibrations at Γ, in a clamped cell at 0 K and at low optical frequency", "program": "The DFT code, with our own scripts for combining those by Veithen, Gonze and Ghosez's formula", "known_error": "In our tests on ten bulk crystals with gaps over 1.5 eV in r²SCAN, a main entry was typically 16% from the measured one and 0.6 to 1.3 times it, but three or four times off against films of AlN and GaN, and other entries were rougher."}, "notes": ["r is in Voigt's notation, with x along a, y along b and z normal to both. Symmetry gives the entries that aren't listed, and all change sign in the inverted crystal.", "Each largest value is over all polarisations of the light and directions of the field. The field's sense, which isn't given, is the one that makes r positive, and its parts' signs follow that.", "A field E changes the refractive index n by −n³rE/2.", "The electrons' and the ions' parts are given for the six largest entries only.", "The remaining notes are on the crystal's structure and ground state.", "The gap in r²SCAN+rVV10 is typically 20 to 30% too narrow, by our tests."], "caution": "The crystal's structure or ground state is in some doubt; see the notes after the results.", "values": {"largest_r_pm_per_V": 3.62, "largest_n3r_pm_per_V": 67.7, "largest_n3r_over_the_permittivity_along_the_field_pm_per_V": 4.08, "of_the_largest_r": {"light_polarised": "at θ = 21° from z and φ = 180° from x", "field": "along b", "electrons_part_pm_per_V": 1.12, "ions_part_pm_per_V": 2.49, "clamped_permittivity_along_the_field": 16.6, "vibrations_that_give_most": [{"frequency_cm-1": 40, "part_pm_per_V": 2.55, "kinetic_energy": "85% on In"}, {"frequency_cm-1": 85, "part_pm_per_V": 1.24, "kinetic_energy": "51% on S, 25% on La and 19% on Ge"}, {"frequency_cm-1": 73, "part_pm_per_V": -1.21, "kinetic_energy": "50% on La, 28% on S and 14% on Ge"}]}, "r_pm_per_V": {"r32": -3.3, "r22": 2.71, "r12": -1.52, "r61": 1.46, "r52": 0.81, "r43": 0.47, "r41": -0.32, "r63": 0.12}, "electrons_parts_pm_per_V": {"r32": -0.83, "r22": 0.75, "r12": -0.54, "r61": -0.6, "r52": 0.49, "r43": -0.96}, "ions_parts_pm_per_V": {"r32": -2.47, "r22": 1.95, "r12": -0.98, "r61": 2.06, "r52": 0.32, "r43": 1.43}, "refractive_indices_for_light_polarised": {"along b": 2.467, "at θ = 57° from z and φ = 0° from x": 2.501, "at θ = 33° from z and φ = 180° from x": 2.661}}, "structure": {"cell": {"a": 6.658, "b": 6.712, "c": 8.517, "beta": 107.42}, "sites": [["La", "2a", 0.2355, 0, 0.0554], ["In", "2a", 0.2801, 0.0933, 0.5676], ["Ge", "2a", 0.2111, 0.5316, 0.8064], ["S", "2a", 0.0244, 0.2744, 0.2364], ["S", "2a", 0.0147, 0.2599, 0.7778], ["S", "2a", 0.4046, 0.5675, 0.0688], ["S", "2a", 0.4103, 0.5181, 0.6423]], "relaxed_in": "r²SCAN+rVV10", "starting_structure": "a calculated one from the Open Quantum Materials Database"}, "ground_state": {"method": "r²SCAN+rVV10", "program": "dft", "energy_above_hull_meV_per_atom": 126, "magnetic_order": "none"}, "notes_on_the_results": {"notes": ["The electrons' response keeps r²SCAN's own gap, which is about 1.9 eV on its k-mesh, though a mesh can miss the band edges. The cell is clamped, as above its acoustic resonances, so the part that a piezoelectric strain adds is left out.", "An assumed error of 0.06 eV/Å² in the force constants could change the largest r by about 0.51 pm/V.", "The product n³r is largest for about the same light and field as r.", "The ratio of n³r to the clamped permittivity along the field is largest for about the same light and field as r.", "The remaining notes are on the crystal's structure and ground state.", "The crystal's relaxation moved far from the starting structure."]}, "run_times": {"this_property": ["r²SCAN DFPT Raman tensors and χ⁽²⁾ with their ground state (14 atoms, 48 k-points, 180-point k-mesh for the density and further k-points of its own for the field's response): 8.1 min on 16 vCPUs (Intel Xeon).", "r²SCAN+rVV10 finite-difference Γ-point phonons with their ground state (14 atoms, 48 k-points): 5.3 min on 16 vCPUs (Intel Xeon).", "r²SCAN DFPT permittivity and Born charges with their ground state (14 atoms, 48 k-points, further k-points of its own for the field's response): 34 s on 16 vCPUs (AMD EPYC).", "Together these used 3.7 vCPU-hours."]}}